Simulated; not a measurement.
{"formula": "HfTiCo2Sb2", "space_group": "Pm", "property": "elastic stiffness", "method": {"name": "r²SCAN, from the stresses under strains of about 1% with the atoms relaxed, at 0 K", "program": "dft", "known_error": "In our tests of r²SCAN on semiconductors and insulators without moments, the bulk modulus was typically 6% from the measured one (167 crystals), and the shear modulus 4%, mostly too high (57)."}, "notes": ["The constants are the independent ones, in Voigt's notation, with x along a and y in the plane of a and b.", "The first three moduli are a polycrystal's, as Hill's means of Reuss's and Voigt's bounds, and they give the sound speeds and the Debye temperature. The hydrostatic bulk modulus is a single crystal's, in the limit of zero pressure. The minimum conductivity is Cahill's estimate of what vibrations alone would carry in the same solid fully disordered, at high temperature, and isn't the crystal's.", "An elastically stable crystal can still have unstable vibrations.", "The values leave out spin–orbit coupling.", "The remaining notes are on the crystal's structure and ground state.", "r²SCAN puts the magnetic metals Cr, Fe and Co too low in energy beside many of their compounds, so one that has been made can seem unstable, most of all where that element is among its competing phases.", "The gap in r²SCAN is typically 20 to 30% too narrow, by our tests."], "structure": {"cell": {"a": 8.407, "b": 4.205, "c": 12.608, "beta": 109.46}, "sites": [["Hf", "1a", 0, 0, 0], ["Hf", "1a", 0.2498, 0, 0.4984], ["Hf", "1a", 0.502, 0, 0.0013], ["Hf", "1b", 0.1242, 0.5, 0.7482], ["Ti", "1a", 0.7509, 0, 0.5003], ["Ti", "1b", 0.376, 0.5, 0.2514], ["Ti", "1b", 0.6269, 0.5, 0.7504], ["Ti", "1b", 0.8761, 0.5, 0.2501], ["Co", "1a", 0.0563, 0, 0.6211], ["Co", "1a", 0.3161, 0, 0.1292], ["Co", "1a", 0.5669, 0, 0.625], ["Co", "1a", 0.8148, 0, 0.1298], ["Co", "1b", 0.1873, 0.5, 0.3711], ["Co", "1b", 0.4418, 0.5, 0.873], ["Co", "1b", 0.687, 0.5, 0.3752], ["Co", "1b", 0.9326, 0.5, 0.8732], ["Sb", "1a", 0.1258, 0, 0.2498], ["Sb", "1a", 0.3797, 0, 0.7485], ["Sb", "1a", 0.6273, 0, 0.254], ["Sb", "1a", 0.8704, 0, 0.7476], ["Sb", "1b", 0.2521, 0.5, 0.0025], ["Sb", "1b", 0.505, 0.5, 0.5001], ["Sb", "1b", 0.7515, 0.5, 0.0019], ["Sb", "1b", 0.9942, 0.5, 0.4957]], "relaxed_in": "r²SCAN", "starting_structure": "a calculated one from the Open Quantum Materials Database"}, "values": {"bulk_modulus_GPa": 153, "shear_modulus_GPa": 87.3, "young_modulus_GPa": 220, "poisson_ratio": 0.26, "elastically_stable": true, "elastic_constants_GPa": {"C11": 266, "C12": 110, "C13": 82.9, "C22": 266, "C23": 82.0, "C33": 294, "C44": 76.1, "C55": 76.7, "C66": 105, "C15": 0.3, "C25": 0.0, "C35": 0.0, "C46": -0.2}, "density_g_per_cm3": 9.29, "hydrostatic_bulk_modulus_GPa": 153, "bulk_modulus_bounds_GPa": [153, 153], "shear_modulus_bounds_GPa": [86.3, 88.4], "universal_anisotropy_index": 0.12, "bulk_over_shear_modulus": 1.75, "young_moduli_along_x_y_z_GPa": [211, 212, 258], "linear_compressibilities_along_x_y_z_per_TPa": [2.18, 2.19, 2.18], "longitudinal_sound_speed_km_per_s": 5.38, "transverse_sound_speed_km_per_s": 3.07, "mean_sound_speed_km_per_s": 3.41, "debye_temperature_K": 391, "minimum_lattice_thermal_conductivity_W_per_m_K": 0.95}, "ground_state": {"method": "r²SCAN", "program": "dft", "energy_above_hull_meV_per_atom": 9, "magnetic_order": "none"}, "run_times": {"this_property": ["r²SCAN relaxation in a fixed cell for the elastic constants, 8 runs (24 atoms, 48 k-points): from 61 s to 2.4 min (both of those: 4 steps) on 16 vCPUs (Intel Xeon), summing to 13 min."]}}